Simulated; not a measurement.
{"formula": "Rb2NaVF6", "space_group": "R-3m", "property": "orbital make-up of the electronic states", "method": {"name": "r²SCAN+U (U = 1 eV on V), with Löwdin's projections of the states", "program": "our DFT code", "known_error": "In our tests on eleven compounds of Cr to Ni, VASP's U, which acts on other orbitals than our DFT code's, gave the d states 1 to 9 points more of the valence edge, in one made the lowest empty state another band's, and moved the d states' centre up by up to 0.4 eV and the anion's p down by up to 0.6 in the five where those were compared, while another choice of orbitals often changes a share by 10 to 60% of itself."}, "notes": ["Our DFT code projects the states on free atoms' orbitals, made orthogonal by Löwdin's method, and our own script averages over energy, so counts and shares are approximate.", "A shell's centre is the mean energy of the middle 80% of its filled states, over all its element's atoms, and its marks are the means around their 10% and 90% points. Its count includes its share of the bonds, so a formally empty shell has one too.", "What a shell has below the lowest energy that is counted, as in the 2s bands of N, O and F, is left out, so its count can be short.", "Energies are from the valence-band top, and states are counted down to −12 eV, or −17 for Rb 4p. A shell may have gaps between its marks, so its centre is a mean and needn't be a level. Weight in a distant band can pull a mark far out, and the centre too.", "The U lowers the filled states of the shell that it acts on and raises the empty ones, so these figures depend on its size.", "The shares of the highest filled and the lowest empty state are means over any states that are degenerate with them. Those within 0.3 eV can differ, since a flatter band nearby can outweigh that state.", "The rest of the states lies in shells that aren't named, such as most elements' outer s, or in no orbital, as between the atoms. Most metals' empty p shells aren't projected on, so their neighbours' counts and shares take in part of that weight.", "These states are calculated without spin–orbit coupling, which would split Rb 4p.", "The remaining notes are on the crystal's structure and ground state.", "In our tests on five chlorides and bromides, the gap in r²SCAN with a U was up to 1.5 eV too narrow. We have tested no fluoride, whose gap may be several eV too narrow.", "r²SCAN+U can choose the wrong magnetic order, or give one to a crystal that really has none.", "With a U, an order of the d orbitals can distort a crystal far more than it really does."], "caution": "The crystal's structure or ground state is in some doubt; see the notes after the results.", "structure": {"cell": {"a": 5.963, "c": 14.672}, "sites": [["Rb", "6c", 0, 0, 0.2492], ["Na", "3a", 0, 0, 0], ["V", "3b", 0, 0, 0.5], ["F", "18h", 0.1539, 0.8461, 0.577]], "relaxed_in": "r²SCAN+U (U = 1 eV on V)", "starting_structure": "a measured one from the Crystallography Open Database"}, "values": {"filled_shells": {"Rb 4p": {"electrons_per_atom": 6.0, "centre_eV": -9.96, "lower_mark_eV": -10.1, "upper_mark_eV": -9.7}, "V 3d": {"electrons_per_atom": 2.9, "centre_eV": -2.39, "lower_mark_eV": -5.6, "upper_mark_eV": 0.0}, "F 2p": {"electrons_per_atom": 5.7, "centre_eV": -4.51, "lower_mark_eV": -5.6, "upper_mark_eV": -3.7}}, "shares_within_0.3_eV_of_the_valence_band_top_percent": {"V 3d": 79, "F 2p": 19, "the rest": 2}, "shares_within_0.3_eV_of_the_conduction_band_bottom_percent": {"V 3d": 88, "F 2p": 11, "the rest": 1}, "shares_of_the_highest_filled_state_percent": {"V 3d": 79, "F 2p": 20, "the rest": 1}, "shares_of_the_lowest_empty_state_percent": {"V 3d": 88, "F 2p": 11, "the rest": 2}, "other_spins_edge_below_the_valence_band_top_eV": 3.43, "other_spins_edge_above_the_conduction_band_bottom_eV": 1.24, "top_and_bottom_have_opposite_spins": false}, "ground_state": {"method": "r²SCAN+U", "program": "our DFT code", "energy_above_hull_meV_per_atom": 0, "magnetic_order": "ferromagnetic", "kind_of_order_is_decided_in_this_method": false}, "notes_on_the_results": {"notes": ["The highest energy at which Rb 4p holds most of the states is −9.72 eV, and the next band begins 3.45 eV above that.", "The remaining notes are on the crystal's structure and ground state.", "The crystal's structure is within 0.1 Å of space group Fm-3m.", "The crystal's relaxation began in space group Fm-3m with 10 atoms in the primitive cell, and didn't keep that symmetry.", "The magnetic order is undecided, since the lowest states are too close to rank with confidence.", "The gap depends on the order: in r²SCAN+U and on the same k-points, another state, with opposed spins and no net moment, has a gap that is 0.06 eV wider.", "The electrons with a U may settle in several states, and this is the lowest that a search found in this cell."]}, "run_times": {"this_property": ["Our DFT code, r²SCAN+U single point with density of states (10 atoms, 5×5×5 k-mesh, 12×12×12 k-mesh for the density of states, spin-polarised): 16 s on 16 vCPUs (AMD EPYC)."]}}